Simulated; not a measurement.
{"formula": "HfV2O6", "space_group": "C2/m", "property": "altermagnetism and spin splitting", "method": {"name": "r²SCAN+U (U = 1 eV on V)", "program": "dft", "known_error": "Its classing of a given order agreed with a second analysis for all 137 antiferromagnets in our tests, so it is as sure as the calculated order and structure."}, "notes": ["The values leave out spin–orbit coupling.", "The remaining notes are on the crystal's structure and ground state.", "r²SCAN+U can choose the wrong magnetic order, or give one to a crystal that really has none.", "A U can give moments to a compound with one d electron that really has none, as it does the metal SrVO₃, and VO₂, whose ions really pair."], "values": {"is_altermagnet": false, "largest_spin_moment_within_a_sphere_μB": 0.73}, "structure": {"cell": {"a": 10.33, "b": 3.385, "c": 7.069, "beta": 97.7}, "sites": [["Hf", "2a", 0, 0, 0], ["V", "4i", 0.2534, 0, 0.677], ["O", "4i", 0.1188, 0, 0.7857], ["O", "4i", 0.1926, 0, 0.4003], ["O", "4i", 0.397, 0, 0.8784]], "relaxed_in": "r²SCAN+U (U = 1 eV on V)", "starting_structure": "a calculated one from the Alexandria database"}, "ground_state": {"method": "r²SCAN+U", "program": "dft", "energy_above_hull_meV_per_atom": 57, "magnetic_order": "antiferromagnetic"}, "notes_on_the_results": {"notes": ["In the calculated order, spins are parallel out to 3.39 Å, and opposed in all of the V–V pairs at 4.88 Å and in none at 5.44 Å. The real crystal's pattern can be another.", "It isn't an altermagnet, since a translation takes one spin's atoms to the other's, which makes the two spins' bands the same at every k-point. None of the orders that were searched is one."]}}